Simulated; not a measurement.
{"formula": "YAu3Ga2", "space_group": "C2/m", "property": "electric field gradients and quadrupole couplings", "method": {"name": "r²SCAN", "program": "dft", "known_error": "These runs use's own PAW data, which differ from the ground state's."}, "notes": ["The gradients are for atoms at rest. Vzz is the tensor's principal value of largest size. A coupling is the size of eQVzz/h, for the isotope's tabulated quadrupole moment Q (Stone, IAEA, INDC(NDS)-0833, 2021). A site's number counts its element's sites in the structure's order.", "Spin–orbit coupling is left out, which can move the gradients at and beside Au. In our tests it moved some heavy elements' by next to nothing, and Bi's in Bi₂Se₃ by over half."], "caution": "Some of these results are doubtful; see the notes after them.", "values": {"sites": {"Y1": {"Vzz_1e21_V_per_m2": 7.8, "asymmetry": 0.39}, "Y2": {"Vzz_1e21_V_per_m2": 4.4, "asymmetry": 0.21}, "Au1": {"Vzz_1e21_V_per_m2": 9.73, "asymmetry": 0.43, "Vzz_axis": "along b", "isotope": "197Au", "quadrupole_coupling_size_MHz": 129, "highest_NQR_line_MHz": 66.3}, "Au2": {"Vzz_1e21_V_per_m2": 9.66, "asymmetry": 0.36, "Vzz_axis": "at 84° to its shortest bond (to Ga)", "isotope": "197Au", "quadrupole_coupling_size_MHz": 128, "highest_NQR_line_MHz": 65.3}, "Au3": {"Vzz_1e21_V_per_m2": -11.7, "asymmetry": 0.46, "Vzz_axis": "at 56° to its shortest bond (to Ga)", "isotope": "197Au", "quadrupole_coupling_size_MHz": 155, "highest_NQR_line_MHz": 80.3}, "Au4": {"Vzz_1e21_V_per_m2": -15.7, "asymmetry": 0.9, "Vzz_axis": "at 70° to its shortest bond (to Ga)", "isotope": "197Au", "quadrupole_coupling_size_MHz": 207, "highest_NQR_line_MHz": 117}, "Au5": {"Vzz_1e21_V_per_m2": -13.7, "asymmetry": 0.11, "Vzz_axis": "at 26° to its shortest bond (to Ga)", "isotope": "197Au", "quadrupole_coupling_size_MHz": 181, "highest_NQR_line_MHz": 90.8}, "Ga1": {"Vzz_1e21_V_per_m2": -3.5, "asymmetry": 0.36, "isotope": "69Ga", "quadrupole_coupling_size_MHz": 14.5, "highest_NQR_line_MHz": 7.39}, "Ga2": {"Vzz_1e21_V_per_m2": -1.79, "asymmetry": 0.31, "isotope": "69Ga", "quadrupole_coupling_size_MHz": 7.38, "highest_NQR_line_MHz": 3.75}, "Ga3": {"Vzz_1e21_V_per_m2": 2.36, "asymmetry": 0.66, "isotope": "69Ga", "quadrupole_coupling_size_MHz": 9.75, "highest_NQR_line_MHz": 5.22}}}, "structure": {"cell": {"a": 16.918, "b": 4.18, "c": 10.31, "beta": 107.42}, "sites": [["Y", "2a", 0, 0, 0], ["Y", "4i", 0.1514, 0, 0.6905], ["Au", "2d", 0, 0.5, 0.5], ["Au", "4i", 0.0429, 0, 0.3303], ["Au", "4i", 0.2226, 0, 0.3785], ["Au", "4i", 0.3276, 0, 0.0491], ["Au", "4i", 0.3869, 0, 0.8228], ["Ga", "4i", 0.2002, 0, 0.1243], ["Ga", "4i", 0.3609, 0, 0.5515], ["Ga", "4i", 0.4651, 0, 0.2249]], "relaxed_in": "r²SCAN", "starting_structure": "a calculated one from the Alexandria database"}, "ground_state": {"method": "r²SCAN", "program": "dft", "energy_above_hull_meV_per_atom": 19, "magnetic_order": "none"}, "notes_on_the_results": {"notes": ["By Löwdin's projections in the DFT code, Au3's d orbitals hold 9.60 electrons, and dxy + dx²−y² − (dxz + dyz)/2 − dz² is +0.02, with z along the axis of Vzz; Au4's d orbitals hold 9.59 electrons, and dxy + dx²−y² − (dxz + dyz)/2 − dz² is +0.03, with z along the axis of Vzz; Au5's d orbitals hold 9.60 electrons, and dxy + dx²−y² − (dxz + dyz)/2 − dz² is +0.02, with z along the axis of Vzz. These counts move charge from anions to cations, so they compare only between sites with like neighbours, and to about 0.03 electron. A positive imbalance makes Vzz more positive, but uneven p orbitals, which aren't counted, often outweigh it.", "The gradient at Au1, Au2, Au3, Au4 and Au5 is less sure than the known error says. Those of linear gold(I) were 11 to 38% too small, and those of square-planar gold(III) up to 1.9 mm/s off, most of all where the measured one is near zero.", "At Y1, Y2, Ga1, Ga2 and Ga3, a coarser mesh of k-points may change the gradient by up to a quarter, or by 0.04 × 10²¹ V/m² where it is small.", "Where the asymmetry is near 1, Vzz's sign and axis say little.", "The remaining notes are on the crystal's structure and ground state.", "Another structure of this formula, one from Alexandria in space group C2/m too but with its atoms arranged differently, lies 11 meV per atom below the crystal."]}, "run_times": {"this_property": ["r²SCAN single point with electric field gradients (18 atoms, 648 k-points): 94 s on 16 vCPUs (Intel Xeon).", "r²SCAN single point with electric field gradients on a coarser k-mesh as a check (18 atoms, 288 k-points): 2.8 min on 4 vCPUs (Intel Xeon).", "r²SCAN single point (18 atoms, 288 k-points): 24 s on 16 vCPUs (AMD EPYC).", "Together these used 43 vCPU-minutes."]}}